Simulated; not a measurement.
{"property": "adsorption energy", "adsorbate": "HCOOH", "adsorbate_name": "formic acid", "adsorbate_formula": "CH2O2", "surface": "bare NiAl(110)", "series": ["Adsorption of the carboxylic acids, RCOOH, on bare NiAl(110), changing the group R", "Adsorption of HCOOH on bare silicides and aluminides, changing the compound"], "definition": "The energy of the slab with one adsorbate, less those of the relaxed clean slab and the free adsorbate, so that a negative one means binding. It has no zero-point, thermal or spin–orbit term.", "method": "Plane-wave PAW DFT, with a dipole correction and Gaussian smearing of 0.2 eV, extrapolated to none. r²SCAN+rVV10 relaxed the slabs at a cutoff of 570 eV with a shifted 2×2 mesh, and their energies are single points with a Γ-centred 3×3 mesh. rev-vdW-DF2 and vdW-DF2 each relaxed the lowest structure and its references again, with no search of its own (so a looser form may be lower in it) and with the slab scaled to its own lattice, at 510 eV (570 for vdW-DF2). The free adsorbate is in a box, at Γ with 0.01 eV of smearing. The DFT code's cutoffs are the middle of a smooth edge, and its single points have its search for lower electronic states. The slab's runs have no spin.", "slab": "The slab was cut from the bulk crystal, with 4 atomic layers. The lowest 2 are held at the bulk's places. Its cell has 32 Ni and 32 Al, and one adsorbate on one side, which is 1.08 per nm².", "search": "The learned potential PET-MAD with D3 and another learned potential proposed poses from 208 starts and 48 further moves. DFT took a few steps in 10 trials, and went on to relax 4. The search was for the whole molecule, and didn't look for its reactions, whose products may lie much lower. Starts were put in contact, so a barrier may lie between the gas and a structure here.", "known_errors": "Against 16 measured energies of NH₃ and small organic molecules on Cu, Ag, Au and Pt, r²SCAN+rVV10 failed our check. It missed them by 0.22 eV on average (31% of their mean), always binding too strongly, and changes between like cases by 0.22 eV (42%). The other methods' errors in the energies were 11% in rev-vdW-DF2, 34% in vdW-DF2 and 55% in RPBE (4 cases). Against the RPA on its own structures, on Cu, Ru, Mo and TiN, r²SCAN+rVV10 bound molecules more strongly by 0.42 eV on average (44%, in 38 cases), and atoms and radicals by 0.45 eV (12%, in 17). rev-vdW-DF2 did so by 21% and 13%. In 70 random cases, two searches that were at least as thorough as this one differed by over 0.05 eV in five (by up to 1.2 eV, or about 50%), and in a sixth only one of them found a minimum with the molecule whole. So a lower structure is missed in a few per cent or more. In 25 cases, 1.3 to 2 times the area moved the energy by 0.02 eV on average (1%), and 0.19 at most. On ten metallic faces two more held layers moved CO's and O's energies by 0.06 eV on average (2%), and by 0.13 at most.", "adsorption_energy_eV": {"r²SCAN+rVV10": -0.91, "rev-vdW-DF2": -0.74, "vdW-DF2": null}, "why_null": {"vdW-DF2": "It didn't keep this form in that functional. It is split into OH (bonded to the surface's Al) and CHO (bonded to the surface's Al and Ni). Within the adsorbate 1 C–O bond opened."}, "agreement": "The 2 functionals agree on the sign. They span 0.17 eV, or 19% of r²SCAN+rVV10's value.", "log10_of_the_desorption_rate_per_s": {"about": "Only an estimate, which takes the binding energy for the barrier. Its prefactor of 1e16 per second is assumed, and could be off by two or three powers of ten. Each 0.1 eV of error in the energy is about another, and r²SCAN+rVV10 mostly binds too strongly, so the true rate is probably higher, and may lie outside the range. A reaction may come first.", "150 °C": {"r²SCAN+rVV10": 5, "range_over_the_functionals": [5, 7]}, "300 °C": {"r²SCAN+rVV10": 8, "range_over_the_functionals": [8, 9]}}, "in_r²SCAN+rVV10": {"geometry": {"about": "A bond here is a distance within 0.4 Å of the sum of two covalent radii, or 0.3 Å with H.", "binding": "2 of its O are each bonded to 1 Al of the surface; its C is bonded to 1 Ni of the surface.", "bonds_to_the_surface": {"adsorbate O (which had bonds to 1 C) to surface Al": {"ang": [1.8], "bond_index_ICOBI": [0.52]}, "adsorbate C (which had bonds to 1 H and 2 O) to surface Ni": {"ang": [1.96], "bond_index_ICOBI": [0.48]}, "adsorbate O (which had bonds to 1 C and 1 H) to surface Al": {"ang": [1.89], "bond_index_ICOBI": [0.39]}}, "height_of_its_lowest_C_over_the_outermost_Al_and_Ni_ang": 1.78, "its_most_changed_bonds_free_and_adsorbed_ang": {"C–O": [[1.343, 1.57], [1.197, 1.348]], "C–H": [[1.098, 1.092]], "O–H": [[0.97, 0.972]]}, "largest_move_in_the_slab_but_for_H_ang": {"Ni": 0.14}, "shortest_distance_to_its_periodic_images_ang": 7.49}, "parts_of_the_energy_eV": {"straining_the_slab": 0.27, "straining_the_adsorbate": 3.22, "joining_the_two_in_those_shapes": -4.4}, "rVV10's_term_within_the_whole_eV": -0.25, "bader_charges_e": {"net_on_the_adsorbate's_atoms": -1.21, "at_its_closest_bonds_before_and_after": {"adsorbate O (which had bonds to 1 C)": [-1.21, -1.37], "adsorbate C (which had bonds to 1 H and 2 O)": [1.7, 0.74], "surface Ni": [-1.81, -1.39], "adsorbate O (which had bonds to 1 C and 1 H)": [-1.15, -1.23]}}, "dipole_of_the_free_adsorbate_debye": 1.55, "work_function_clean_and_covered_eV": [4.87, 4.5], "d_band_centre_of_the_clean_site_from_the_fermi_level_eV": {"Ni": -1.65}, "vibrations": {"about": "Harmonic and unscaled. The slab is fixed but for atoms bonded to the adsorbate (unless 6.5 or more times as heavy as their partner), so some modes are partly the slab's. The zero-point change is with all of it fixed. The adsorbed list has only modes with over 12% of their kinetic energy on the adsorbate. Modes against the surface are rough, and those under 100 cm⁻¹ aren't listed.", "free_per_cm": [3706, 3030, 1809, 1400, 1300, 1117, 1044, 693, 631], "adsorbed_per_cm": [3653, 3032, 1287, 1204, 1161, 1011, 703, 624, 556, 533, 490, 395, 279, 269, 259, 174, 171, 152, 135, 121, 106], "change_of_zero_point_energy_on_adsorption_eV": 0.01}, "other_relaxed_structures": [{"binding": "Its C is bonded to 1 Ni of the surface; 1 of its O is bonded to 1 Al and 1 Ni of the surface; 1 of its O is bonded to 1 Al of the surface.", "closest_bonds": ["adsorbate C (which had bonds to 1 H and 2 O) to surface Ni, 1.94 Å", "adsorbate O (which had bonds to 1 C) to surface Al, 1.83 Å"], "energy_from_the_same_zero_eV": -0.86}, {"binding": "1 of its O is bonded to 1 Al of the surface.", "closest_bonds": ["adsorbate O (which had bonds to 1 C) to surface Al, 1.95 Å"], "energy_from_the_same_zero_eV": -0.85}], "structure": {"about": "In Å, from the slab's nearest atom, with z along the outward normal.", "cell_ang": [[11.43, 0.0, 0.0], [-5.715, 8.082, 0.0], [0.0, 0.0, 23.0]], "adsorbate": ["O -2.68 0.46 1.79", "C -1.42 1.37 1.57", "O -0.35 0.55 1.68", "H -2.40 -0.26 2.37", "H -1.49 2.08 2.40"], "nearest_atoms_of_the_slab": ["Al 0.00 0.00 0.00", "Al -3.01 0.06 -0.03", "Ni -1.55 2.17 -0.21", "Ni 1.46 2.10 -0.34", "Ni -4.46 2.11 -0.35", "Ni -1.53 -1.96 -0.35", "Al -0.06 4.12 -0.13", "Al -2.97 4.12 -0.12", "Ni -4.39 -1.96 -0.33", "Ni 1.38 -1.97 -0.33", "Al 2.82 0.05 -0.11", "Al -5.83 0.05 -0.12"]}}, "as_the_other_functionals_relaxed_it": {"rev-vdW-DF2": {"lattice_longer_by_percent": 0.8, "bond_from_its_O_to_Al_ang": 1.82}}, "orbital_levels_from_the_vacuum_eV": {"about": "An empty level within 1.2 eV of the vacuum is left out.", "r²SCAN+rVV10": {"free_adsorbate": {"highest_filled": -7.23}}}, "runs_below": "They are those on the slab with its adsorbate, and any that ran out of memory. The references' had like inputs, and are left out with their warnings. The first steps were stopped after six on purpose, which the DFT code can call a failure.", "run_times": ["relaxations with a learned potential, and not DFT (69 atoms): 32 s on one shared H100.", "search for poses with the learned potential PET-MAD-S 1.6.0 and D3 (69 atoms): 1,092 s on 16 vCPUs (AMD EPYC).", "r²SCAN+rVV10 first steps from several poses in the DFT code, 3 runs (69 atoms): 208 to 426 s each on 8 vCPUs (AMD EPYC).", "r²SCAN+rVV10 relaxation, 2 runs (69 atoms): 110 to 119 s each on 8 vCPUs (AMD EPYC).", "r²SCAN+rVV10 forces at displaced structures, for vibrations, in the DFT code (69 atoms): 1,674 s on 8 vCPUs (AMD EPYC).", "r²SCAN+rVV10 single point, 3 runs (69 atoms): 238 to 470 s each on 8 vCPUs (AMD EPYC).", "rev-vdW-DF2 relaxation (69 atoms): 86 s on 8 vCPUs (AMD EPYC).", "rev-vdW-DF2 single point (69 atoms): 46 s on 8 vCPUs (AMD EPYC).", "vdW-DF2 relaxation (69 atoms): 160 s on 8 vCPUs (AMD EPYC).", "vdW-DF2 single point (69 atoms): 106 s on 8 vCPUs (AMD EPYC)."]}